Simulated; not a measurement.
{"formula": "Rb2CuCl7", "space_group": "I4/mmm", "property": "electric field gradients and quadrupole couplings", "method": {"name": "r²SCAN+rVV10", "program": "dft", "known_error": "In our tests on 74 crystals, 83 quadrupole couplings of various elements lay typically 10% from the measured ones, and within 25% four times in five, though small ones can be far off."}, "notes": ["The gradients are for atoms at rest. Vzz is the tensor's principal value of largest size. A coupling is the size of eQVzz/h, for the isotope's tabulated quadrupole moment Q (Stone, IAEA, INDC(NDS)-0833, 2021). A site's number counts its element's sites in the structure's order.", "The remaining notes are on the crystal's structure and ground state.", "DFT overbinds the Cl₃⁻ ion. In our test of the free ion, Cl⁻ and Cl₂ bind by 1.07 eV in CCSD(T), but by 1.50 in r²SCAN and 1.29 in HSE06. So a crystal that holds it can seem more stable than it is, by about that difference for each ion. In our tests on three salts of Br₃⁻ and I₃⁻, which are measured from the solid halogens, r²SCAN and HSE06 differed by under 0.1 eV, against 0.6 to 0.7 for those of F₃⁻.", "r²SCAN+rVV10 puts Cu's and Ag's filled d levels too high, so such a compound's gap is typically 1 to 2 eV too narrow, and can close."], "caution": "The crystal's structure or ground state is in some doubt; see the notes after the results.", "values": {"sites": {"Rb": {"Vzz_1e21_V_per_m2": -0.06, "asymmetry": 0.0, "isotope": "87Rb", "quadrupole_coupling_size_MHz": 0.193, "highest_NQR_line_MHz": 0.096}, "Cu": {"Vzz_1e21_V_per_m2": -11.4, "asymmetry": 0.0, "Vzz_axis": "along c", "isotope": "63Cu", "quadrupole_coupling_size_MHz": 60.5, "highest_NQR_line_MHz": 30.2}, "Cl1": {"Vzz_1e21_V_per_m2": 52.4, "asymmetry": 0.0, "isotope": "35Cl", "quadrupole_coupling_size_MHz": 104, "highest_NQR_line_MHz": 51.8}, "Cl2": {"Vzz_1e21_V_per_m2": 27.3, "asymmetry": 0.0, "isotope": "35Cl", "quadrupole_coupling_size_MHz": 53.9, "highest_NQR_line_MHz": 26.9}, "Cl3": {"Vzz_1e21_V_per_m2": 24.2, "asymmetry": 0.15, "isotope": "35Cl", "quadrupole_coupling_size_MHz": 47.8, "highest_NQR_line_MHz": 24.0}}}, "structure": {"cell": {"a": 7.305, "c": 10.156}, "sites": [["Rb", "4d", 0, 0.5, 0.25], ["Cu", "2a", 0, 0, 0], ["Cl", "2b", 0, 0, 0.5], ["Cl", "4e", 0, 0, 0.2756], ["Cl", "8h", 0.2109, 0.2109, 0]], "relaxed_in": "r²SCAN+rVV10", "starting_structure": "a calculated one from the Alexandria database"}, "ground_state": {"method": "r²SCAN+rVV10", "program": "dft", "energy_above_hull_meV_per_atom": 21, "magnetic_order": "none"}, "notes_on_the_results": {"notes": ["By Löwdin's projections, Cu's d orbitals hold 9.37 electrons, and dxy + dx²−y² − (dxz + dyz)/2 − dz² is −0.50, with z along the axis of Vzz. These counts move charge from anions to cations, so they compare only between sites with like neighbours, and to about 0.03 electron. A positive imbalance makes Vzz more positive, but uneven p orbitals, which aren't counted, often outweigh it.", "The remaining notes are on the crystal's structure and ground state.", "Another structure of this formula, one built by analogy with a form of Rb₂AgCl₇, in space group C2/m, lies 5 meV per atom below the crystal."]}, "run_times": {"this_property": ["r²SCAN+rVV10 single point with electric field gradients (10 atoms, 5×5×5 k-mesh): 20 s on 4 vCPUs (Intel Xeon).", "r²SCAN+rVV10 single point (10 atoms, 5×5×5 k-mesh): 22 s on 4 vCPUs (Intel Xeon).", "Together these used 2.8 vCPU-minutes."]}}